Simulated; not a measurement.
{"formula": "Ba2YBiO6", "space_group": "R-3", "property": "dielectric response", "method": {"name": "r²SCAN perturbation theory, at 0 K", "program": "dft", "known_error": "In our tests of r²SCAN on salts of Pb or Bi, without spin–orbit coupling, the static permittivity was typically 17% from the measured one and up to 68% (12 crystals), and no electronic permittivity under 10 was compared with a measurement."}, "notes": ["The indices and the reflectance, at normal incidence, hold well below the gap and above the vibrations, and the polarisability is by Clausius and Mossotti's relation. A single permittivity is a mean over directions, and the single index and the reflectance follow from the mean electronic permittivity. The principal indices are listed lowest first, and the birefringence is their spread.", "Tensors have x along a and y in the plane of a and b, and a Born tensor is that of the atom at its site's listed position, with a row for each direction of the field.", "The listed frequencies are harmonic, at Γ and transverse, with each degenerate set given once. Stability away from Γ wasn't calculated.", "The remaining notes are on the crystal's structure and ground state.", "The gap in r²SCAN is typically 20 to 30% too narrow, by our tests."], "caution": "Some of these results are doubtful; see the notes after them.", "structure": {"cell": {"a": 6.09, "c": 14.818}, "sites": [["Ba", "6c", 0, 0, 0.2505], ["Y", "3a", 0, 0, 0], ["Bi", "3b", 0, 0, 0.5], ["O", "18f", 0.011, 0.4622, 0.2479]], "relaxed_in": "r²SCAN", "starting_structure": "a calculated one from the Alexandria database"}, "values": {"static_permittivity": 23.6, "electronic_permittivity": 4.36, "ionic_permittivity": 19.3, "refractive_index": 2.09, "principal_refractive_indices": [2.077, 2.093, 2.093], "birefringence": 0.016, "reflectance_below_the_gap": 0.124, "electronic_polarisability_Å3_per_formula_unit": 20.0, "static_permittivity_tensor": [[21.2, 0, 0], [0, 21.2, 0], [0, 0, 28.5]], "electronic_permittivity_tensor": [[4.38, 0, 0], [0, 4.38, 0], [0, 0, 4.31]], "born_charges_e": [{"site": "Ba", "mean": 2.69, "tensor": [[2.73, 0.04, 0], [-0.04, 2.73, 0], [0, 0, 2.59]]}, {"site": "Y", "mean": 4.48, "tensor": [[4.51, -0.28, 0], [0.28, 4.51, 0], [0, 0, 4.4]]}, {"site": "Bi", "mean": 4.85, "tensor": [[4.85, 0.12, 0], [-0.12, 4.85, 0], [0, 0, 4.85]]}, {"site": "O", "mean": -2.45, "tensor": [[-2.68, -0.41, 0.61], [-0.44, -2.26, 0.39], [0.64, 0.38, -2.41]]}], "infrared_active_frequencies_cm-1": [89, 110, 194, 212, 217, 241, 251, 261, 544, 552], "permittivity_that_each_adds": [5.03, 4.71, 0.34, 1.99, 3.15, 0.5, 0.14, 2.25, 0.41, 0.76], "other_optical_frequencies_cm-1": [19, 88, 108, 147, 318, 335, 523, 691], "highest_polar_longitudinal_frequency_cm-1": 652}, "ground_state": {"method": "r²SCAN", "program": "dft", "energy_above_hull_meV_per_atom": 0, "magnetic_order": "none"}, "notes_on_the_results": {"notes": ["Of the 19.3 that the ions add to the mean permittivity, 5.03 comes from the vibration at 89 cm⁻¹ (kinetic energy 56% Ba, 21% O and 19% Bi), 4.71 from that at 110 cm⁻¹ (57% Ba, 23% Bi and 16% O) and 3.15 from that at 217 cm⁻¹ (62% Y and 31% O). The polar vibrations' mean frequency, weighted by what each adds and taken over inverse squares, is 127 cm⁻¹.", "The lowest optical vibration's kinetic energy is 92% O, and the highest one's 100% O.", "The lowest frequency is too near zero to tell whether the crystal would distort, since for such a vibration a real one under 20 cm⁻¹ can't be told from an imaginary one.", "The structure's symmetry forbids piezoelectricity."]}, "run_times": {"this_property": ["r²SCAN DFPT Γ-point phonons, permittivity and Born charges with their ground state (10 atoms, 98 k-points, further k-points of its own for the field's response): 20 s on 16 vCPUs (AMD EPYC)."]}}